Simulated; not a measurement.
{"formula": "ScO", "space_group": "Fm-3m", "property": "plasma frequency and Fermi velocity", "method": {"name": "r²SCAN", "program": "The DFT code and BoltzTraP2 26.3.1", "known_error": "In our tests on 28 metals, its plasma frequencies missed the measured ones by 13% in the median and were mostly too high, most of all in the magnets Fe and FeSn, at 1.7 and 2.6 times the measured."}, "notes": ["BoltzTraP2 interpolated the bands from 286 irreducible k-points. The sums over the Fermi surface are at 300 K, without spin–orbit coupling. The plasma frequency is Drude's, unscreened. All electrons are taken to have one mean free path λ, which isn't calculated. Correlations that make electrons heavier are left out."], "structure": {"cell": {"a": 4.444}, "sites": [["Sc", "4a", 0, 0, 0], ["O", "4b", 0.5, 0.5, 0.5]], "relaxed_in": "r²SCAN", "starting_structure": "a calculated one from the Alexandria database"}, "values": {"plasma_frequency_eV": 7.76, "rms_fermi_velocity_1e5_m_per_s": 7.53, "resistivity_times_mean_free_path_1e-16_ohm_m2": 6.44}, "ground_state": {"method": "r²SCAN", "program": "dft", "energy_above_hull_meV_per_atom": 98, "magnetic_order": "none"}, "notes_on_the_results": {"notes": ["On their own k-mesh, these sums have 0.45 states per eV and atom at the Fermi level."]}, "run_times": {"this_property": ["r²SCAN single point with band energies, 3 runs (2 atoms, 2,000 k-points): from 7 s (bands at 120 k-points) to 9 s (bands at 286 k-points) on 4 vCPUs (Intel Xeon), summing to 23 s.", "BoltzTraP2, band interpolation and Boltzmann transport, 2 runs (2 atoms, 3 bands): 8 s (120 irreducible k-points) and 8 s (286 irreducible k-points) on 4 vCPUs (AMD EPYC).", "Together these used 2.6 vCPU-minutes."]}}